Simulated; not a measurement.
{"formula": "BaGe4O9", "space_group": "P321", "property": "lattice thermal conductivity", "of": {"temperature_K": 600}, "method": {"name": "the phonons' Boltzmann equation with three-phonon, four-phonon and isotope scattering, and wave-like tunnelling between branches, on forces from r²SCAN", "program": "The DFT code, phono3py 4.13 and FourPhonon 1.3, with our own scripts for the force constants", "known_error": "In our test of r²SCAN near 300 K on 44 crystals that are bonded in three dimensions, it lay typically 13% above single crystals' measured values and 50% above polycrystals', and one in ten was off by a factor of 2."}, "notes": ["The crystal is taken as perfectly ordered, and any mixing of its elements on one kind of site, as in a solid solution, would usually lower the conductivity, and greatly if their masses differ widely.", "The conductivity is a mean over directions, for the perfect lattice as it is at 0 K, whether or not that survives to this temperature.", "The force constants were fitted to the forces in 48 randomly displaced supercells, with Born charges found by perturbation theory with r²SCAN.", "The strongest bonds set the cubic forces' share, which says little of a loosely held atom.", "The carriers' medians are weighted by the heat that each mode carries, and that of the free path needn't be the product of the other two. These medians follow whichever modes still carry the heat, so more scattering can raise them.", "The carriers' speed along a direction is only its part that way, and the figures that name no direction are of the mean.", "Branches are counted from the lowest at each wavevector.", "The phonons' mesh has 81 wavevectors, and a listed mode's share of the heat is that of all its equivalent wavevectors together. The modes nearest Γ also stand for the longer waves that the mesh misses, so their shares, and those of the lowest frequencies, depend on the mesh.", "Tunnelling between branches is in the conductivity, and is left out of the shares of the heat and of the medians. Tunnelling isn't calculated again for any figure in grains, with one isotope or without four-phonon scattering.", "The grains' walls are taken to scatter every phonon.", "Wavevectors q are in the reciprocal axes of the conventional cell.", "The remaining notes are on the crystal's structure and ground state.", "The gap in r²SCAN is typically 20 to 30% too narrow, by our tests."], "structure": {"cell": {"a": 11.649, "c": 4.755}, "sites": [["Ba", "3e", 0.332, 0, 0], ["Ge", "1a", 0, 0, 0], ["Ge", "2d", "1/3", "2/3", 0.1011], ["Ge", "3f", 0.821, 0, 0.5], ["Ge", "6g", 0.1498, 0.6625, 0.5916], ["O", "3f", 0.5179, 0, 0.5], ["O", "6g", 0.0636, 0.1518, 0.2352], ["O", "6g", 0.1115, 0.7868, 0.6916], ["O", "6g", 0.182, 0.5885, 0.8752], ["O", "6g", 0.2502, 0.5137, 0.3256]], "relaxed_in": "r²SCAN", "starting_structure": "a calculated one from the Materials Project"}, "values": {"conductivity_W_per_m_K": 2.0, "conductivity_by_axis_W_per_m_K": {"a": 1.4, "b": 1.4, "c": 3.2}, "isotopically_pure_conductivity_W_per_m_K": 2.0, "conductivity_in_100_nm_grains_W_per_m_K": 1.8, "lattice_thermal_diffusivity_mm2_per_s": 0.71, "isochoric_heat_capacity_MJ_per_m3_K": 2.81, "heat_carriers": {"median_free_path_nm": 10, "median_speed_km_per_s": 2.3, "median_lifetime_ps": 4.0, "percent_of_heat_capacity_that_carries_half_the_heat": 0.76}, "heat_carriers_along_the_best_direction": {"median_speed_km_per_s": 1.7, "median_lifetime_ps": 2.9, "percent_of_heat_capacity_that_carries_half_the_heat": 1.9}, "heat_carriers_along_the_worst_direction": {"median_speed_km_per_s": 1.9, "median_lifetime_ps": 5.0, "percent_of_heat_capacity_that_carries_half_the_heat": 0.16}, "frequency_below_which_heat_is_carried_cm-1": {"50%": 59, "90%": 304}, "percent_of_heat_by_frequency_cm-1": {"0 to 50": 38, "50 to 100": 28, "100 to 150": 10, "150 to 200": 4, "200 to 250": 4, "250 to 300": 6, "300 to 350": 4, "350 to 400": 2, "over 400": 4}, "percent_of_heat_by_branch": {"1": 16, "2": 23, "3": 5, "4": 2, "5": 1, "6": 9, "7 to 126": 44}, "modes_that_carry_the_most_heat": [{"branch": 2, "at": "q = (1/3, 0, 0)", "equivalent_wavevectors": 6, "frequency_cm-1": 32, "speed_km_per_s": 2.8, "lifetime_ps": 11, "percent_of_heat": 7.4}, {"branch": 6, "at": "q = (1/3, 0, 0)", "equivalent_wavevectors": 6, "frequency_cm-1": 60, "speed_km_per_s": 4.1, "lifetime_ps": 4.6, "percent_of_heat": 6.8}, {"branch": 3, "at": "q = (0, 0, 1/9)", "equivalent_wavevectors": 2, "frequency_cm-1": 45, "speed_km_per_s": 5.1, "lifetime_ps": 8.2, "percent_of_heat": 4.1}, {"branch": 2, "at": "q = (1/3, 0, 1/9)", "equivalent_wavevectors": 6, "frequency_cm-1": 41, "speed_km_per_s": 2.5, "lifetime_ps": 9.5, "percent_of_heat": 4.1}, {"branch": 1, "at": "q = (1/3, 0, 0)", "equivalent_wavevectors": 6, "frequency_cm-1": 31, "speed_km_per_s": 2.1, "lifetime_ps": 9.7, "percent_of_heat": 3.7}, {"branch": 1, "at": "q = (1/3, 0, 1/9)", "equivalent_wavevectors": 6, "frequency_cm-1": 38, "speed_km_per_s": 2.6, "lifetime_ps": 7.7, "percent_of_heat": 3.6}, {"branch": 1, "at": "q = (0, 0, 1/9)", "equivalent_wavevectors": 2, "frequency_cm-1": 23, "speed_km_per_s": 3.0, "lifetime_ps": 21, "percent_of_heat": 3.6}, {"branch": 2, "at": "q = (0, 1/3, 1/9)", "equivalent_wavevectors": 6, "frequency_cm-1": 40, "speed_km_per_s": 2.3, "lifetime_ps": 9.5, "percent_of_heat": 3.5}], "heat_capacity_weighted_anharmonic_linewidth_percent_of_frequency": 3.0, "cubic_forces_at_classical_thermal_displacements_percent_of_harmonic": 19, "four_phonon_percent_of_heat_carrying_phonons_scattering": 14, "tunnelling_percent_of_conductivity": 35}, "ground_state": {"method": "r²SCAN", "program": "dft", "energy_above_hull_meV_per_atom": 0, "magnetic_order": "none"}, "notes_on_the_results": {"notes": ["The conductivity would be 14% higher without four-phonon scattering, and unchanged in the relaxation-time approximation.", "Our own correction for the longest sound waves, which phono3py's mesh samples poorly, gives 11% of the conductivity.", "A separate calculation of its harmonic spectrum, by frozen waves, found no imaginary mode at its own wavevectors."]}, "run_times": {"this_property": ["Drawing of randomly displaced supercells: 4 s on 4 vCPUs (AMD EPYC).", "r²SCAN single point, 50 runs: from 11 s (126 atoms, 2 k-points) to 61 s (210 atoms, 1 k-point) on 16 vCPUs, summing to 24 min.", "r²SCAN single point, 2 runs (126 atoms, 1 k-point): 19 to 20 s each on 4 vCPUs (AMD EPYC).", "r²SCAN DFPT permittivity and Born charges with their ground state (42 atoms, 20 k-points, 20-point k-mesh for the density and further k-points of its own for the field's response): 69 s on 16 vCPUs (AMD EPYC).", "phono3py and FourPhonon, phonon Boltzmann transport with three-phonon scattering and randomly sampled four-phonon processes, after a fit of force constants to given forces (42 atoms, 81 three-phonon q-points): 10 min on 16 vCPUs (Intel Xeon).", "Together these used 9.4 vCPU-hours."]}}